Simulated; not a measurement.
{"formula": "BaZnTiF7", "space_group": "P2_1/c", "property": "magnetic ground state among collinear orders", "method": {"name": "r²SCAN+U (U = 1.4 eV on Ti)", "program": "dft", "known_error": "On oxides and halides with a U in our tests, it told rightly whether a magnet has a net moment or is an antiferromagnet in 158 of 184, missed measured ordered moments by 0.3 μB on average, and gave an order to 10 of 11 that really have none. Its competing phases and elements may have used any of our builds. Put on one zero, their energies agreed within 0.13 meV per atom in nine of ten, but about one magnetic run in fifty ended in another state."}, "notes": ["The moments are spins alone, and a site's is that within a sphere whose radius is about 0.4 of its atom's shortest bond.", "In our tests on five chlorides and bromides, the gap in r²SCAN with a U was up to 1.5 eV too narrow. We have tested no fluoride, whose gap may be several eV too narrow.", "A U can give moments to a compound with one d electron that really has none, as it does the metal SrVO₃, and VO₂, whose ions really pair."], "caution": "Some of these results are doubtful; see the notes after them.", "values": {"magnetic_order": "ferromagnetic", "kind_of_order_is_decided_in_this_method": false, "net_moment_μB_per_formula_unit": 1.0, "magnetisation_T": 0.087, "site_moments_μB": {"Ti": 0.69}, "list_of_orders": [{"order": "spins opposed in all of the Ti–Ti pairs at 4.86 Å, none at 5.34 Å and none at 6.19 Å", "energy_meV_per_magnetic_atom": -0.1}, {"order": "spins opposed in all of the Ti–Ti pairs at 4.86 Å, all at 5.34 Å and all at 6.19 Å", "energy_meV_per_magnetic_atom": -0.1}, {"order": "spins opposed in all of the Ti–Ti pairs at 4.86 Å, none at 5.34 Å and half at 6.19 Å", "energy_meV_per_magnetic_atom": 0.0}, {"order": "spins opposed in all of the Ti–Ti pairs at 4.86 Å, all at 5.34 Å and half at 6.19 Å", "energy_meV_per_magnetic_atom": 0.0}, {"order": "parallel spins", "energy_meV_per_magnetic_atom": 0}]}, "structure": {"cell": {"a": 5.665, "b": 9.923, "c": 9.56, "beta": 92.84}, "sites": [["Ba", "4e", 0.2344, 0.1844, 0.0014], ["Zn", "4e", 0.1936, 0.6016, 0.8101], ["Ti", "4e", 0.3045, 0.6102, 0.1893], ["F", "4e", 0.0167, 0.7113, 0.2481], ["F", "4e", 0.1067, 0.5399, 0.6242], ["F", "4e", 0.131, 0.0559, 0.6254], ["F", "4e", 0.2434, 0.6932, 0.0039], ["F", "4e", 0.3805, 0.0546, 0.3786], ["F", "4e", 0.3939, 0.5416, 0.3679], ["F", "4e", 0.4746, 0.7175, 0.7502]], "relaxed_in": "r²SCAN+U (U = 1.4 eV on Ti)", "starting_structure": "a calculated one from the Materials Project"}, "ground_state": {"method": "r²SCAN+U", "program": "dft", "energy_above_hull_meV_per_atom": 3}, "notes_on_the_results": {"notes": ["By their coarse meshes of k-points, the list's energies can be several meV off.", "The lowest orders that were compared lie within 1 meV per magnetic atom of each other, so in this method the crystal would order only below about 10 K, if at all, unless other pairs of spins couple more strongly.", "The magnetic order is undecided, since the lowest states are too close to rank with confidence. One of them has opposed spins and no net moment, and the values are for another.", "No state is clearly lower than this one, of those found from 14 collinear starts. The list's distances and energies, per Ti, are from rougher runs with fewer k-points, on the structure relaxed from parallel spins. With the two compared states relaxed and with the full k-points, the lowest of them lies 0.1 meV per Ti below this state, which is too little to count. The gap depends on the order: in r²SCAN+U and on the same k-points, another state, with opposed spins and no net moment, has a gap that is 0.06 eV wider. The list leaves out further states, from 0.0 up.", "The electrons with a U may settle in several states, and this is the lowest that a search found in this cell."]}}